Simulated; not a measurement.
{"formula": "MnCo3", "space_group": "I4/mmm", "property": "Bader charges", "method": {"name": "r²SCAN, with Bader's analysis of the density", "program": "our DFT code", "known_error": "In our tests on over 100 crystals, our DFT code's and VASP's mean charges of an element differed by 0.01 e in the median, and by about 0.3 e at most, in perchlorates, where our DFT code's match a calculation with all the electrons."}, "notes": ["A Bader charge is not an oxidation state: in a salt it's usually smaller, and in an alloy it also counts how the atoms share the space.", "Our own script averages the atoms' charges, and gives any maximum of the density on a bond between two like atoms of a non-metal or metalloid to those atoms.", "Electrons between the atoms, as in an electride, count as an atom's unless the density has a maximum there.", "The remaining notes are on the crystal's structure and ground state.", "r²SCAN puts the magnetic metals Cr, Fe and Co too low in energy beside many of their compounds, so one that has been made can seem unstable, most of all where that element is among its competing phases.", "r²SCAN can give a metal moments that are too large, or that the real one lacks, and can choose the wrong order."], "values": {"mean_charges_e": {"Mn": 0.49, "Co": -0.16}, "mean_basin_volumes_Å3": {"Mn": 10.8, "Co": 12.0}}, "structure": {"cell": {"a": 3.581, "c": 7.314}, "sites": [["Mn", "2a", 0, 0, 0], ["Co", "2b", 0, 0, 0.5], ["Co", "4d", 0, 0.5, 0.25]], "relaxed_in": "r²SCAN", "starting_structure": "a calculated one from the Open Quantum Materials Database"}, "ground_state": {"method": "r²SCAN", "program": "our DFT code", "energy_above_hull_meV_per_atom": 146, "magnetic_order": "ferromagnetic"}, "run_times": {"this_property": ["Our DFT code, r²SCAN single point with Bader charges (4 atoms, 4,500 k-points, spin-polarised): 2.3 min on 4 vCPUs (Intel Xeon)."]}}